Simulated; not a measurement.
{"formula": "VIr", "space_group": "Cmmm", "property": "optical response and colour of a metal", "method": {"name": "r²SCAN", "program": "dft", "known_error": "In our tests on 21 metals, its reflectance near 633 nm missed the measured one by 4 percentage points in the median, but by 19 to 28 in copper, TiN and AuAl₂, and in an earlier test by 38 in VN."}, "notes": ["The spectrum is that of independent particles, without local fields or spin–orbit coupling. The free electrons' damping isn't calculated, but taken as 0.1 eV. The transitions between bands are smeared by 0.1 eV, and their lifetimes, which would smooth peaks and dips, are left out.", "A reflectance is a flat surface's at normal incidence, and the colour is that of its mirror reflection in daylight. They and ε are means over polarisations. The film is free-standing and has that mean ε, and the sunlight is AM1.5G. The sphere is far smaller than the wavelength, and a value for a range is a mean over photon energy.", "These are the figures of the magnetic order that is given, and can change much with that order. The plasma energy and colour can be far off if the moments are false.", "The lowest plasmon is taken as the first energy at which ε₁ rises through zero with an ε₂ under 2, or under 5 if that zero is sharp. The strongest peak of energy loss can lie far higher. Over 8 eV ε₁ often grazes zero, so the plasmon can be many eV wide, and another zero could have counted. Its energy hasn't been tested against measurement."], "caution": "The crystal's structure or ground state is in some doubt; see the notes after the results.", "values": {"unscreened_plasma_energy_of_free_electrons_eV": 3.3, "least_unscreened_plasma_energy_over_polarisations_eV": 2.73, "polarisation_of_plasmon_and_onset": "along c", "lowest_plasmon_eV": 12.34, "interband_onset_eV": null, "reflectance_percent": {"450 nm": 62, "550 nm": 61, "633 nm": 62, "650 nm": 62}, "permittivity_at_633_nm": {"ε1": 19, "ε2": 44}, "interband_ε2": {"0.5 eV": 9.4, "0.75 eV": 21, "1 eV": 29, "1.25 eV": 38, "1.5 eV": 35, "2 eV": 43, "3 eV": 38, "5 eV": 13}, "colour_CIELAB": {"L*": 82, "a*": 1, "b*": -1, "C*": 1}, "sunlight_absorbed_by_an_opaque_piece_percent": 40, "daylight_through_a_10_nm_film_percent": 9, "width_of_hyperbolic_range_eV": 0.0, "absorption_of_a_small_sphere_in_water_um2_per_um3": {"400 to 700 nm": 5.8, "700 to 1350 nm": 1.9}, "mean_interband_ε2_from_800_to_2500_nm": 28}, "structure": {"cell": {"a": 5.745, "b": 6.731, "c": 2.811}, "sites": [["V", "4g", 0.2034, 0, 0], ["Ir", "4j", 0, 0.2832, 0.5]], "relaxed_in": "r²SCAN", "starting_structure": "a measured one from the Crystallography Open Database"}, "ground_state": {"method": "r²SCAN", "program": "dft", "energy_above_hull_meV_per_atom": 0, "magnetic_order": "antiferromagnetic", "kind_of_order_is_decided_in_this_method": false}, "notes_on_the_results": {"notes": ["The free electrons' plasma energy is 3.30 eV (3.1 along a, 2.7 along b and 4.0 along c). The plasmon is given for light polarised along c, where the crystal conducts best. That polarisation's ε₁ first rises through zero at 0.52 eV, but with an ε₂ of 21 that is too damped to count as a plasmon. The lowest zero that is sharp, or has little loss, is the plasmon at 12.34 eV.", "Up to 8 eV, the mean ε₂ of the transitions between bands has a local peak of 45 at 1.9 eV. For light polarised along c, the ε₂ of the transitions between bands is already over 1 at 0.3 eV, the lowest energy that is looked at, so no onset is given. A clear window, in which it stays under 1 just above the plasmon, is looked for only where the plasmon lies under 5 eV.", "At 633 nm, depending on the polarisation, it reflects 62% along a, 65% along b and 60% along c, a contrast of 5 points.", "The absorption of a small sphere of it in water has no strong, clear peak between 0.5 and 5 eV, but rises to 36 μm² per μm³ by 5 eV. The sphere's plasmon needs ε₁ near −3.5 and a small ε₂.", "From 2.81 eV to 3.12 eV, ε₁ is negative for one polarisation and positive for another, and that is the widest of several such stretches. But to count as hyperbolic it has to be larger in size than ε₂ in both, and no such range is 0.05 eV wide. Within that stretch it comes nearest at 2.93 eV, where ε is −0.31 + 50i along a, 3.0 + 34i along b and −3.2 + 37i along c.", "The remaining notes are on the crystal's structure and ground state.", "The magnetic order is undecided, since the lowest states are too close to rank with confidence. DFT often gives a metal weak moments that the real one lacks, so this one's may not be real."]}, "run_times": {"this_property": ["r²SCAN single point with independent-particle optics (4 atoms, 4,056 k-points, 38 empty bands, spin-polarised): 5.7 min on 16 vCPUs (AMD EPYC)."]}}